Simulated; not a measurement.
{"formula": "TiO2", "space_group": "P4_2/mnm", "property": "each d shell's own U and V, and the gap and moments with them", "method": {"name": "linear response for U and V, starting from the crystal as relaxed in r²SCAN", "program": "dft", "settings": {"element": "Ti"}, "run_in": "PBEsol+U+V", "as_run": ["The DFT code calculated U and V by linear response in PBEsol, without spin and with no atom moved, and repeated that until they were self-consistent."], "by_quantity": ["band gap: PBEsol with its own U and V"], "in_general": "U, the repulsion within a d shell, and V, that with the ligands' p shells, come from their occupations' response to shifted levels, self-consistently in PBEsol, on the ground state's structure and magnetic order. A U belongs to its functional and orbitals, here the 2+ ions'. Gaps missed measured ones by 0.7 eV on average. A 3d oxide's valence top can be falsely O p, as in LiCoO₂. The DFT code calculates the states, their responses and each U and V. Our own scripts take means, gaps and orbitals' shares from its outputs, and the middle of any V that it gives only as a range.", "caveats": ["U and V are calculated, but the orbitals on which they act were chosen here partly for giving gaps nearer to some measured ones, perhaps including this crystal's."]}, "notes": ["The DFT code calculated U and V by linear response in PBEsol, without spin and with no atom moved, and repeated that until they were self-consistent."], "values": {"mean_U_by_linear_response_in_eV": 6.27, "mean_V_to_the_ligands_by_linear_response_in_eV": 1.36, "band_gap_by_PBEsol+U+V_in_eV": 3.16, "largest_moment_of_an_atom_by_PBEsol+U+V_in_μB": 0, "d_share_of_the_valence-band_top_by_PBEsol+U+V_in_%": 3}, "structure": {"cell": {"a": 4.597, "c": 2.953}, "sites": [["Ti", "2a", 0, 0, 0], ["O", "4f", 0.3046, 0.3046, 0]], "relaxed_in": "r²SCAN", "starting_structure": "a measured one from the Crystallography Open Database"}, "notes_on_the_results": {"notes": ["U: Ti 6.27 eV. V: Ti–O 1.33 eV at 1.95 Å and 1.41 eV at 1.98 Å.", "Raising the d levels of one Ti atom drives electrons out of its shell at 0.316 per eV with the potential held, and at 0.118 once the other electrons have responded. U is roughly the difference of those two rates' reciprocals.", "Occupations of the natural d orbitals, out of 1: Ti, 1.90 electrons, 0.30, 0.27, 0.14 × 2, 0.11 of each spin.", "Band gap: U and V give 3.16 eV, the same U alone gives 2.68 eV, and plain PBEsol gives 1.83 eV.", "Within 0.3 eV of the k-mesh's band edges, the valence band is 97% O p and 3% Ti d, and the conduction band 97% Ti d. Here d is counted on the 2+ ions' orbitals."]}, "run_times": {"this_calculation": ["PBEsol+U+V self-consistent Hubbard parameters by DFPT with ground states and bands (6 atoms, 32 k-points, 8-point q-mesh): 32 s on 4 vCPUs (AMD EPYC)."]}}